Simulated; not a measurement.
{"formula": "Gd2FeC2", "space_group": "C2/m", "property": "magnetic ground state among collinear orders", "method": {"name": "r²SCAN", "program": "dft", "known_error": "On metals of V to Ni other than oxides and halides in our tests, it told rightly whether a magnet has a net moment or is an antiferromagnet in 82 of 96, made strong magnets' net moments 14% too large on average, and gave moments to 13 of 22 that have no magnetic order. Its competing phases and elements may have used any of our builds. Put on one zero, their energies agreed within 0.13 meV per atom in nine of ten, but about one magnetic run in fifty ended in another state."}, "notes": ["The moments are spins alone, and a site's is that within a sphere whose radius is about 0.4 of its atom's shortest bond.", "A label such as Gd1 counts that element's sites, in the structure's order.", "r²SCAN puts the magnetic metals Cr, Fe and Co too low in energy beside many of their compounds, so one that has been made can seem unstable, most of all where that element is among its competing phases.", "Plain r²SCAN's moments in the antiferromagnetic metals that we tested were about right where the measured ones are large, but 1 to 2 μB too high where those are about 2 μB or less. Plain r²SCAN also gives moments, small or large, to many metals that have no magnetic order."], "caution": "Some of these results are doubtful; see the notes after them.", "values": {"magnetic_order": "antiferromagnetic", "kind_of_order_is_decided_in_this_method": true, "net_moment_μB_per_formula_unit": 0.0, "site_moments_μB": {"Gd1": [7.0, -7.0, 6.95, -6.95], "Gd2": [6.97, -6.97], "Fe": [1.95, -1.95, 1.63, -1.63]}, "list_of_orders": [{"order": "the ground state's order (spins opposed in all of the Fe–Fe pairs at 2.44 Å, none at 4.98 Å, none of the other Gd1–Gd1 pairs at 3.43 Å and half of the Fe–Gd2 pairs at 3.00 Å)", "energy_meV_per_magnetic_atom": -39}, {"order": "spins opposed in all of the Fe–Fe pairs at 2.44 Å, none at 4.98 Å, all of the other Gd1–Gd1 pairs at 3.43 Å and none of the Fe–Gd2 pairs at 3.00 Å", "energy_meV_per_magnetic_atom": -32}, {"order": "spins opposed in all of the Fe–Fe pairs at 2.44 Å, all at 4.98 Å, none of the other Gd1–Gd1 pairs at 3.43 Å and half of the Fe–Gd2 pairs at 3.00 Å", "energy_meV_per_magnetic_atom": -30}, {"order": "Fe opposed to Gd (spins opposed in none of the Fe–Fe pairs at 2.44 Å, none at 4.98 Å, none of the other Gd1–Gd1 pairs at 3.43 Å and all of the Fe–Gd2 pairs at 3.00 Å)", "energy_meV_per_magnetic_atom": -2.5}, {"order": "parallel spins", "energy_meV_per_magnetic_atom": 0}]}, "structure": {"cell": {"a": 10.978, "b": 5.151, "c": 6.701, "beta": 121.11}, "sites": [["Gd", "4i", 0.0394, 0, 0.2835], ["Gd", "4i", 0.3168, 0, 0.8841], ["Fe", "4i", 0.3708, 0, 0.3711], ["C", "4i", 0.185, 0, 0.1124], ["C", "4i", 0.4859, 0, 0.7032]], "relaxed_in": "r²SCAN", "starting_structure": "a calculated one, made by putting other elements into a structure from the Materials Project or the Crystallography Open Database and relaxing it with the learned potential PET-OMat"}, "ground_state": {"method": "r²SCAN", "program": "dft", "energy_above_hull_meV_per_atom": 28}, "notes_on_the_results": {"notes": ["By their coarse meshes of k-points, the list's energies can be several meV off.", "Fe spins are opposed in all of the Fe–Fe pairs at 2.44 Å. Gd spins are opposed in half of the Gd1–Gd1 pairs at 3.43 Å and in none of the Gd1–Gd2 pairs at 3.47 Å.", "This is the lowest state found from 63 collinear starts. The list's distances and energies, per Gd or Fe atom, are from rougher runs with fewer k-points, on one structure close to the final one. With the two compared states relaxed and with the full k-points, this state lies 33 meV per Gd or Fe atom below parallel spins. The list leaves out further states, from −26 up.", "By our own fit to the orders' energies, the couplings compete. So a non-collinear order, which this search leaves out, may be lower.", "In its magnetic order, a distortion shifts atoms by up to 0.02 Å, which is averaged out in the structure that is given."]}}